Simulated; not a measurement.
{"formula": "Zr2Co2In", "space_group": "Cmmm", "property": "magnetic ground state among collinear orders", "method": {"name": "r²SCAN", "program": "dft", "known_error": "On metals of V to Ni other than oxides and halides in our tests, it told rightly whether a magnet has a net moment or is an antiferromagnet in 82 of 96, made strong magnets' net moments 14% too large on average, and gave moments to 13 of 22 that have no magnetic order. Its competing phases and elements may have used any of our builds. Put on one zero, their energies agreed within 0.13 meV per atom in nine of ten, but about one magnetic run in fifty ended in another state."}, "notes": ["The moments are spins alone, and a site's is that within a sphere whose radius is about 0.4 of its atom's shortest bond.", "r²SCAN puts the magnetic metals Cr, Fe and Co too low in energy beside many of their compounds, so one that has been made can seem unstable, most of all where that element is among its competing phases.", "Plain r²SCAN's moments in the antiferromagnetic metals that we tested were about right where the measured ones are large, but 1 to 2 μB too high where those are about 2 μB or less. Plain r²SCAN also gives moments, small or large, to many metals that have no magnetic order."], "caution": "Some of these results are doubtful; see the notes after them.", "values": {"magnetic_order": "antiferromagnetic", "kind_of_order_is_decided_in_this_method": true, "net_moment_μB_per_formula_unit": 0.0, "site_moments_μB": {"Co": [1.19, -1.19]}, "list_of_orders": [{"order": "the ground state's order (spins opposed in half of the Co–Co pairs at 2.39 Å, none at 3.36 Å and all at 5.43 Å)", "energy_meV_per_magnetic_atom": -7.1}, {"order": "spins opposed in half of the Co–Co pairs at 2.39 Å, none at 3.36 Å and none at 5.43 Å", "energy_meV_per_magnetic_atom": -1.9}, {"order": "parallel spins", "energy_meV_per_magnetic_atom": 0}, {"order": "spins opposed in none of the Co–Co pairs at 2.39 Å, none at 3.36 Å and all at 5.43 Å", "energy_meV_per_magnetic_atom": 4.4}, {"order": "spins opposed in all of the Co–Co pairs at 2.39 Å, none at 3.36 Å and none at 5.43 Å", "energy_meV_per_magnetic_atom": 82}]}, "structure": {"cell": {"a": 3.892, "b": 13.665, "c": 3.332}, "sites": [["Zr", "4i", 0, 0.1412, 0], ["Co", "4j", 0, 0.3017, 0.5], ["In", "2c", 0.5, 0, 0.5]], "relaxed_in": "r²SCAN", "starting_structure": "a calculated one from the Alexandria database"}, "ground_state": {"method": "r²SCAN", "program": "dft", "energy_above_hull_meV_per_atom": 27}, "notes_on_the_results": {"notes": ["By their coarse meshes of k-points, the list's energies can be several meV off.", "Another structure of this formula, one from the Materials Project in space group P4/mbm, lies 26 meV per atom below the crystal.", "Spins are opposed in half of the Co–Co pairs at 2.41 Å and in none at 3.33 Å. The spins form (110) layers 1.5 to 2.3 Å apart, two up and two down.", "This is the lowest state found from 14 collinear starts. The list's distances and energies, per Co, are from rougher runs with fewer k-points, on the structure relaxed from parallel spins. With the two compared states relaxed and with the full k-points, this state lies 12.2 meV per Co below parallel spins. The list leaves out further states, from +16.8 up.", "By our own fit to the orders' energies, the couplings compete. So a non-collinear order, which this search leaves out, may be lower.", "In its magnetic order, a distortion strains the crystal by up to 0.5% and shifts atoms by up to 0.03 Å, which is averaged out in the structure that is given."]}}